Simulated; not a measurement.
{"fragment": "CCHCHCHC", "formula": "C5H3", "face": "TiSi(210)", "about": "Part of a network of reactions for the thermal atomic layer deposition of TiSi on itself. The slab was cut from the crystal at rev-vdW-DF2's lattice (a = 6.520, b = 3.632, c = 4.994 Å), and is 8.2 Å thick, with its lowest 56% of atoms held and Si outermost. In rev-vdW-DF2 it had the lowest surface energy of 38 endings of 9 low-index faces that aren't polar, each in its smallest cell, at chemical potentials midway between those of the film's equilibria with its two neighbouring solids. In rev-vdW-DF2's tests of this slab with Cl, CO and an adatom, a finer k-mesh than the energies' moved an energy of adsorption by up to 0.005 eV (0.3%), a wider cell (where the site was the same) by 0.006 eV (0.4%), and more held layers by 0.03 eV (1.6%), where the percentages are of those energies' mean size.", "method": "Plane-wave PAW DFT. rev-vdW-DF2 made the structures and vibrations, from starts that learned potentials proposed, and r²SCAN+rVV10, optB88-vdW and RPBE are single points on those structures. optB88-vdW is close kin to rev-vdW-DF2, so their agreement shows little, and RPBE has no dispersion, so it binds large fragments too weakly. A star marks what is adsorbed. Each fragment is alone in its cell on a clean face, where a film that grows is crowded and rough. Energies are electronic, with no zero-point energy unless they say so. The slab is Ti32Si32, with its lowest 36 atoms held, in a cell of 0.97 nm² by 25 Å, with a dipole correction. Its k-mesh is 2×2 shifted for structures and 3×3 shifted for energies, which are extrapolated from a Gaussian smearing of 0.2 eV. Each energy had a search for lower electronic states. rev-vdW-DF2's also tested for a magnet, and the other methods have spin only where it found one. Free molecules and solids were relaxed in rev-vdW-DF2 too, in cells and meshes of their own, and each method has one cutoff for them and the slab. Atoms count as bonded within 1.22 times the sum of their covalent radii plus 0.1 Å, and hollows of different stacking aren't told apart. Wavenumbers are with the slab held still, so by the reduced mass the stretch of a bond to one of its atoms is too low, by up to about half where that atom is much the lighter.", "search": "The learned potential PET-MAD relaxed 112 starts, which were made by docking it at random sites. It then tried 96 changes to the lowest. Another learned potential relaxed 144 more starts. DFT relaxed 3 of the proposed structures.", "known_errors": ["Against 9 binding energies of H, O and small molecules on Ru, Rh and Ir, derived from measurements, the mean absolute error was 0.33 eV (29% of the mean size) in rev-vdW-DF2, 0.49 (43%) in r²SCAN+rVV10, 0.33 (29%) in optB88-vdW and 0.29 (25%) in RPBE. In rev-vdW-DF2, all of them were too strong. RPBE's error is mostly that of NH₃ and two alkanes, which it binds too weakly or not at all. In rev-vdW-DF2, 7 differences between them of over 0.2 eV (0.61 on average) were 25% off, and 100% had the right sign. So rev-vdW-DF2 missed our pass mark (0.2 eV and 25%, with differences under 50% off and 85% right in sign). Trends between faces are barely tested. No measured case had a halogen, a precursor or a large ligand, or was on Mo or a compound.", "A random 75 early fragments were searched again, about three times as hard and from another seed. In rev-vdW-DF2 that found a state over 0.1 eV lower (3% of a mean formation energy) in 6 of them, by at most 0.8 eV. The larger ones among them had had about 50 to 65 starts on PET-MAD, where later ones have 112."], "first_starts_that_became_something_else_on_PET-MAD": {"cyclo[CCCHCHCH]*": 8, "cyclo[CCH(CHC)CH]*": 4, "CHCCHCHC*": 2}, "formation_energy_eV": {"reaction": "5 CH4(g) → CCHCHCHC* + 8.5 H2(g)", "rev-vdW-DF2": 5.86, "r²SCAN+rVV10": 6.71, "optB88-vdW": 5.87, "RPBE": 7.61, "range": "1.75 eV, 27% of their mean size (0.85 eV without RPBE)", "signs": "agree"}, "in_rev-vdW-DF2": {"bonded": "C to 1 Si and 2 Ti; C to 1 Ti (×3); C to 2 Si and 2 Ti", "bonds_to_the_slab_Å": {"C1–Si(s)": [1.84], "C1–Ti(s)": [2.08, 2.28], "C2–Ti(s)": [2.39], "C4–Ti(s)": [2.44], "C6–Ti(s)": [2.36], "C8–Ti(s)": [1.96, 2.22], "C8–Si(s)": [2.18, 2.42]}, "own_bonds_Å": {"C1–C2": 1.41, "C2–H3": 1.1, "C2–C4": 1.41, "C4–H5": 1.09, "C4–C6": 1.42, "C6–H7": 1.1, "C6–C8": 1.41}, "bader_charge_e": -2.51, "bader_charges_e": {"C1": -1.31, "C2": -0.09, "H3": 0.03, "C4": -0.1, "H5": 0.04, "C6": -0.12, "H7": 0.05, "C8": -1.01}, "work_function_eV": {"clean": 4.59, "with_it": 4.31}, "d_band_centre_of_the_bonded_atoms_when_clean_eV": 1.07, "largest_move_of_a_slab_atom_Å": 0.25, "wavenumbers_cm-1": "137 194 224 305 357 371 401 509 516 575 779 845 864 918 993 1128 1218 1229 1362 1421 1434 2985 3009 3076", "poses_and_their_eV_above_it_on_the_structures_mesh": [["C to 1 Si and 2 Ti; C to 1 Ti (×3); C to 2 Si and 2 Ti", 0.0], ["C to 1 Si and 2 Ti (×2); C to 1 Ti (×2)", 0.02], ["C to 1 Si and 2 Ti (×2)", 0.09]], "structure_Å": "C1 0.00 0.00 0.81; C2 -0.89 -0.47 1.79; H3 -0.80 -1.50 2.15; C4 -2.01 0.25 2.26; H5 -2.68 -0.24 2.98; C6 -2.41 1.51 1.78; H7 -3.36 1.90 2.19; C8 -1.84 2.26 0.74; Ti(s) 0.88 -0.98 -0.80; Ti(s) -2.04 0.25 -0.18; Si(s) 0.19 1.72 0.17; Si(s) -3.74 2.27 -0.77; Ti(s) -1.44 3.45 -0.77"}, "run_times": ["a search for a fragment's poses with the learned potential PET-MAD (72 atoms): 848 s on 16 vCPUs (Intel Xeon).", "relaxations with a learned potential, and not DFT (72 atoms): 20 s on one shared H100.", "rev-vdW-DF2 relaxation of a slab, 4 runs (64 to 72 atoms): 47 to 127 s each on 16 vCPUs (AMD EPYC, Intel Xeon).", "rev-vdW-DF2 single point on a slab, with a search for lower electronic states, 4 runs (64 to 72 atoms): 60 to 471 s each on 16 vCPUs (AMD EPYC, Intel Xeon).", "r²SCAN+rVV10 single point on a slab, with a search for lower electronic states, 2 runs (64 to 72 atoms): 179 to 346 s each on 16 vCPUs (Intel Xeon).", "optB88-vdW single point on a slab, with a search for lower electronic states, 2 runs (64 to 72 atoms): 72 to 150 s each on 16 vCPUs (Intel Xeon).", "RPBE single point on a slab, with a search for lower electronic states, 2 runs (64 to 72 atoms): 32 to 56 s each on 16 vCPUs (Intel Xeon).", "rev-vdW-DF2 force constants of an adsorbate by finite differences in the DFT code, 2 runs (72 atoms): 314 to 528 s each on 16 vCPUs (Intel Xeon)."]}